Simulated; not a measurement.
{"formula": "BaSi2O4(OH)2·2H2O", "space_group": "P2_1/c", "property": "orbital make-up of the electronic states", "method": {"name": "r²SCAN, with Löwdin's projections of the states", "program": "our DFT code", "known_error": "In our tests on 61 crystals, our DFT code and VASP agreed within 0.05 eV on a centre and 1 point on a share nine times in ten, but another choice of orbitals often changes a share by 10 to 60% of itself, and typically moves a centre by 0.1 eV, or by 0.3 for an early metal's d and 0.7 for a metal's p."}, "notes": ["Our DFT code projects the states on free atoms' orbitals, made orthogonal by Löwdin's method, and our own script averages over energy, so counts and shares are approximate.", "A shell's centre is the mean energy of the middle 80% of its filled states, over all its element's atoms, and its marks are the means around their 10% and 90% points. Its count includes its share of the bonds, so a formally empty shell has one too.", "What a shell has below the lowest energy that is counted, as in the 2s bands of N, O and F, is left out, so its count can be short.", "Energies are from the valence-band top, and states are counted down to −12 eV, or −17 for Ba 5p. A shell may have gaps between its marks, so its centre is a mean and needn't be a level. Weight in a distant band can pull a mark far out, and the centre too.", "The shares of the highest filled and the lowest empty state are means over any states that are degenerate with them. Those within 0.3 eV can differ, since a flatter band nearby can outweigh that state.", "The empty d shell of Ba is projected on for the shares, and not for the counts.", "The d shell of Ba is wide enough to take in part of the neighbours' states, so its weight in the filled states can be too high.", "These states are calculated without spin–orbit coupling, which would split Ba 5p.", "The remaining notes are on the crystal's structure and ground state.", "The gap in r²SCAN is typically 20 to 30% too narrow, by our tests."], "caution": "Some of these results are doubtful; see the notes after them.", "values": {"filled_shells": {"Ba 5p": {"electrons_per_atom": 5.9, "centre_eV": -9.64, "lower_mark_eV": -9.8, "upper_mark_eV": -8.6}, "H 1s": {"electrons_per_atom": 0.4, "centre_eV": -6.22, "lower_mark_eV": -7.2, "upper_mark_eV": -3.5}, "Si 3p": {"electrons_per_atom": 0.9, "centre_eV": -4.18, "lower_mark_eV": -7.0, "upper_mark_eV": -1.3}, "O 2p": {"electrons_per_atom": 5.1, "centre_eV": -2.6, "lower_mark_eV": -6.7, "upper_mark_eV": -0.4}}, "shares_within_0.3_eV_of_the_valence_band_top_percent": {"O 2p": 95, "Ba 5d": 1, "Si 3p": 1, "the rest": 2}, "shares_within_0.3_eV_of_the_conduction_band_bottom_percent": {"H 1s": 17, "O 2p": 4, "Ba 5d": 1, "Si 3p": 1, "the rest": 77}, "shares_of_the_highest_filled_state_percent": {"O 2p": 97, "Ba 5d": 1, "Si 3p": 1, "the rest": 1}, "shares_of_the_lowest_empty_state_percent": {"H 1s": 16, "O 2p": 2, "Ba 5d": 1, "the rest": 81}}, "structure": {"cell": {"a": 7.859, "b": 10.577, "c": 8.447, "beta": 94.83}, "sites": [["Ba", "4e", 0.2042, 0.1487, 0.1237], ["H", "4e", 0.0036, 0.6113, 0.0464], ["H", "4e", 0.0677, 0.6383, 0.726], ["H", "4e", 0.1142, 0.0833, 0.8024], ["H", "4e", 0.1681, 0.0379, 0.4949], ["H", "4e", 0.182, 0.6705, 0.2367], ["H", "4e", 0.415, 0.5672, 0.1593], ["Si", "4e", 0.299, 0.7451, 0.9683], ["Si", "4e", 0.4904, 0.1165, 0.7735], ["O", "4e", 0.0053, 0.5697, 0.671], ["O", "4e", 0.1212, 0.1194, 0.4577], ["O", "4e", 0.1441, 0.7098, 0.3374], ["O", "4e", 0.2341, 0.6286, 0.0684], ["O", "4e", 0.306, 0.1508, 0.8214], ["O", "4e", 0.3564, 0.634, 0.5827], ["O", "4e", 0.4659, 0.7107, 0.8731], ["O", "4e", 0.4827, 0.0302, 0.2807]], "relaxed_in": "r²SCAN", "starting_structure": "a measured one from the Crystallography Open Database"}, "ground_state": {"method": "r²SCAN", "program": "our DFT code", "energy_above_hull_meV_per_atom": 0, "magnetic_order": "none"}, "notes_on_the_results": {"notes": ["The highest energy at which Ba 5p holds most of the states is −9.49 eV, and the next band begins 1.15 eV above that.", "The rest of the states lies in shells that aren't named, such as most elements' outer s, or in no orbital, as between the atoms. At the conduction-band bottom it is so large that the named shells are a poor description. Most metals' empty p shells aren't projected on, so their neighbours' counts and shares take in part of that weight."]}, "run_times": {"this_property": ["Our DFT code, r²SCAN single point with density of states, 2 runs (68 atoms, 36 k-points, 294-point k-mesh for the density of states): 2.5 to 2.6 min each on 16 vCPUs (AMD EPYC).", "Of these, the runs added for the analysis of the shells (methods run: r²SCAN) used 41 vCPU-minutes.", "Of these, the runs added for the analysis of the band edges (methods run: r²SCAN) used 41 vCPU-minutes.", "A calculation may also rest on runs that weren't added for it."]}}